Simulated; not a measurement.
{"formula": "BaPt2InSn", "space_group": "P2_1/m", "property": "electric field gradients and quadrupole couplings", "method": {"name": "r²SCAN", "program": "dft", "known_error": "These runs use's own PAW data, which differ from the ground state's."}, "notes": ["The gradients are for atoms at rest. Vzz is the tensor's principal value of largest size. A coupling is the size of eQVzz/h, for the isotope's tabulated quadrupole moment Q (Stone, IAEA, INDC(NDS)-0833, 2021). A site's number counts its element's sites in the structure's order.", "Spin–orbit coupling is left out, which can move the gradients at and beside Pt, In and Sn. In our tests it moved some heavy elements' by next to nothing, and Bi's in Bi₂Se₃ by over half."], "caution": "Some of these results are doubtful; see the notes after them.", "values": {"sites": {"Ba": {"Vzz_1e21_V_per_m2": 3.35, "asymmetry": 0.7, "isotope": "137Ba", "quadrupole_coupling_size_MHz": 19.1, "highest_NQR_line_MHz": 10.3}, "Pt1": {"Vzz_1e21_V_per_m2": -8.93, "asymmetry": 0.81, "Vzz_axis": "towards a neighbouring Sn"}, "Pt2": {"Vzz_1e21_V_per_m2": 26.4, "asymmetry": 0.38, "Vzz_axis": "at 67° to its shortest bond (to Sn)"}, "In": {"Vzz_1e21_V_per_m2": 2.03, "asymmetry": 0.34, "isotope": "115In", "quadrupole_coupling_size_MHz": 38.0, "highest_NQR_line_MHz": 6.27}, "Sn": {"Vzz_1e21_V_per_m2": 5.98, "asymmetry": 0.82}}}, "structure": {"cell": {"a": 4.891, "b": 4.713, "c": 10.594, "beta": 92.58}, "sites": [["Ba", "2e", 0.2351, 0.25, 0.2447], ["Pt", "2e", 0.2695, 0.25, 0.633], ["Pt", "2e", 0.8202, 0.25, 0.0034], ["In", "2e", 0.756, 0.25, 0.502], ["Sn", "2e", 0.3058, 0.25, 0.8889]], "relaxed_in": "r²SCAN", "starting_structure": "a calculated one from the Open Quantum Materials Database"}, "ground_state": {"method": "r²SCAN", "program": "dft", "energy_above_hull_meV_per_atom": 0, "magnetic_order": "none"}, "notes_on_the_results": {"notes": ["By Löwdin's projections in the DFT code, Pt1's d orbitals hold 9.13 electrons, and dxy + dx²−y² − (dxz + dyz)/2 − dz² is +0.02, with z along the axis of Vzz; Pt2's d orbitals hold 9.12 electrons, and dxy + dx²−y² − (dxz + dyz)/2 − dz² is −0.09, with z along the axis of Vzz. These counts move charge from anions to cations, so they compare only between sites with like neighbours, and to about 0.03 electron. A positive imbalance makes Vzz more positive, but uneven p orbitals, which aren't counted, often outweigh it.", "The gradient at Pt1 and Pt2 is what is left of large parts that cancel.", "At Ba, In and Sn, a coarser mesh of k-points may change the gradient by up to a quarter, or by 0.04 × 10²¹ V/m² where it is small.", "We haven't compared a gradient at Pt1 and Pt2 with measurement, so the known error doesn't cover it.", "Where the asymmetry is near 1, Vzz's sign and axis say little."]}, "run_times": {"this_property": ["r²SCAN single point with electric field gradients (10 atoms, 1,690 k-points): 87 s on 16 vCPUs (Intel Xeon).", "r²SCAN single point with electric field gradients on a coarser k-mesh as a check (10 atoms, 756 k-points): 3.1 min on 4 vCPUs (Intel Xeon).", "r²SCAN single point (10 atoms, 360 k-points): 25 s on 16 vCPUs (AMD EPYC).", "Together these used 42 vCPU-minutes."]}}